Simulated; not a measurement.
{"formula": "Sc11Nb3O24", "space_group": "P1", "property": "point defect", "of": {"defect": "Ti on Nb's site", "site": ["Nb", "1a", 0.0995, 0.5815, 0.2858]}, "method": {"name": "HSE06 supercell at one k-point, with the atoms held where r²SCAN left them after a search in PBEsol, and corrected for its size", "program": "VASP 6.6.1, with our DFT code for the band gap and the permittivities, and pydefect 0.10.1 for the correction"}, "notes": ["VASP then ran HSE06 on four of the defect's structures and on the perfect cell, with the atoms held. Those are the states that were stable in r²SCAN or might become so, with any other spin that lay lowest in PBEsol but that neither of the two could hold, and the hybrid hasn't tested any other charge. The valence-band top is the perfect cell's highest level, moved by r²SCAN's step from its k-point to the true top, and the gap of 4.8 eV is HSE06's by our DFT code.", "Where Ti has a partly filled d or f shell, its levels are less sure, since its structures and spins come from semilocal functionals, and a hybrid too can misplace such a shell.", "This Ti has no valence electron left to give once the defect's charge is −1, so at +1 the further holes are on the host's atoms. Only the nearest neighbours are listed, so longer bonds may be left out.", "In such a compound of Nb, HSE06's gap may be too wide as well as too narrow, and the levels' depths err with it.", "The remaining notes are on the crystal's structure and ground state.", "In a wide-gap oxide of Ti, V, Nb, Ta, Mo or W, the gap in r²SCAN is typically 0 to 15% below the measured edge of absorption, by our tests."], "caution": "Some of these results are doubtful; see the notes after them.", "structure": {"cell": {"a": 7.866, "b": 7.887, "c": 7.921, "alpha": 71.33, "beta": 72.25, "gamma": 72.31}, "sites": [["Sc", "1a", 0, 0, 0], ["Sc", "1a", 0.02, 0.7955, 0.6767], ["Sc", "1a", 0.1776, 0.3567, 0.8835], ["Sc", "1a", 0.2123, 0.1602, 0.5556], ["Sc", "1a", 0.3159, 0.971, 0.2177], ["Sc", "1a", 0.4994, 0.4954, 0.4864], ["Sc", "1a", 0.5347, 0.2833, 0.176], ["Sc", "1a", 0.6789, 0.8613, 0.3817], ["Sc", "1a", 0.7099, 0.6495, 0.0634], ["Sc", "1a", 0.8231, 0.4649, 0.7112], ["Sc", "1a", 0.8914, 0.1789, 0.3511], ["Nb", "1a", 0.0995, 0.5815, 0.2858], ["Nb", "1a", 0.3928, 0.6759, 0.8419], ["Nb", "1a", 0.6062, 0.0791, 0.7762], ["O", "1a", 0.0194, 0.2416, 0.7842], ["O", "1a", 0.0208, 0.3498, 0.4033], ["O", "1a", 0.0982, 0.1642, 0.1095], ["O", "1a", 0.1123, 0.9897, 0.4583], ["O", "1a", 0.1904, 0.8041, 0.1544], ["O", "1a", 0.2032, 0.8935, 0.7818], ["O", "1a", 0.2502, 0.5063, 0.0333], ["O", "1a", 0.2794, 0.5882, 0.6887], ["O", "1a", 0.3298, 0.4332, 0.3643], ["O", "1a", 0.3787, 0.2137, 0.6912], ["O", "1a", 0.4371, 0.0641, 0.3713], ["O", "1a", 0.4749, 0.1511, 0.0073], ["O", "1a", 0.52, 0.7443, 0.285], ["O", "1a", 0.5157, 0.8382, 0.8952], ["O", "1a", 0.588, 0.6626, 0.6169], ["O", "1a", 0.6056, 0.4887, 0.9466], ["O", "1a", 0.6918, 0.3027, 0.6441], ["O", "1a", 0.6911, 0.4024, 0.2686], ["O", "1a", 0.742, 0.9841, 0.5552], ["O", "1a", 0.7774, 0.0793, 0.1919], ["O", "1a", 0.8303, 0.9384, 0.8685], ["O", "1a", 0.8809, 0.7072, 0.1903], ["O", "1a", 0.9333, 0.5636, 0.8676], ["O", "1a", 0.9698, 0.6586, 0.5079]], "relaxed_in": "r²SCAN", "starting_structure": "a calculated one from the Materials Project"}, "values": {"host_band_gap_eV": 4.8, "stable_charges": [2, 1, -1], "transition_levels": [{"charges": "+2/+1", "above_valence_band_eV": 0.73, "below_conduction_band_eV": 4.07}, {"charges": "+1/-1", "above_valence_band_eV": 1.09, "below_conduction_band_eV": 3.71}]}, "ground_state": {"method": "r²SCAN", "program": "our DFT code", "energy_above_hull_meV_per_atom": 8, "magnetic_order": "none"}, "notes_on_the_results": {"notes": ["Charges from +3 to −1 were calculated, in a supercell of 114 atoms whose images lie 9.3 Å apart. There, at one mean-value k-point, away from Γ, VASP relaxed 18 defect structures with PBEsol, and then, with r²SCAN, the best at each charge that the defect held. A relaxation stops, often at its first step in the second functional, once it is predicted to gain under 4 meV more in the first or 8 meV in the second, and that gain is counted. One that runs out of steps may have up to 50 meV left. The size correction (after Kumagai and Oba) uses a static permittivity of 25 to 35 by axis. Of three sites it is on the one that is lowest at a charge of −1, by 0.07 and 0.19 eV in PBEsol. Its other charges were started only there, and on another site its levels may differ.", "As the Fermi level rises through the gap, the defect's charge goes from +2 to +1, then −1. (+2/+1) lies 0.73 eV above the valence-band top and 4.07 eV below the conduction-band bottom. (+1/−1) lies 1.09 eV above the valence-band top and 3.71 eV below the conduction-band bottom. It takes more than one electron at once (negative U), and there the charge 0 lies 0.24 eV higher.", "Counting from the valence-band top, the study from r²SCAN's energies, in the same gap, has (+2/+1) at 0.82 eV; (+1/−1) at 0.89 eV.", "At a charge of −1, it has 6 O at 1.90 to 2.15 Å, where Nb had 6 O at 1.93 to 2.15 Å. At a charge of +1, it has 6 O at 1.80 to 2.10 Å, where Nb had 6 O at 1.93 to 2.15 Å, and lies 0.4 Å off the site, and one O atom has moved 1.1 Å off its site, and two O have formed a bond of 1.48 Å. At a charge of +2, with one unpaired electron and 80% of the atoms' spin on two O, it has 6 O at 1.79 to 2.17 Å, where Nb had 6 O at 1.93 to 2.15 Å, and lies 0.4 Å off the site, and one O atom has moved 1.3 Å off its site, and two O have formed a bond of 1.42 Å.", "At a charge of 0, HSE06 leaves a force of 0.7 eV/Å, net of any in the perfect cell, on an atom of a localised state that misses being stable by 0.24 eV, so that state might gain up to some tenths of an eV by relaxing."], "on_the_method": {"known_error": "Only two deep acceptors' levels were checked, which were 0.06 and 0.13 eV deeper than measured."}}, "run_times": {"this_property": ["Our DFT code, r²SCAN single point (38 atoms, 3×3×3 k-mesh): 71 s on 4 vCPUs (AMD EPYC).", "Our DFT code, HSE06 single point with band energies (38 atoms, 12 k-points, bands at 3 k-points): 5.1 min on 16 vCPUs (Intel Xeon).", "Our DFT code, r²SCAN single point with band energies (38 atoms, 60 k-points, bands at 4 k-points): 29 s on 16 vCPUs (AMD EPYC).", "Our DFT code, r²SCAN DFPT Γ-point phonons, permittivity and Born charges with their ground state (38 atoms, 3×3×3 k-mesh, further k-points of its own for the field's response): 4.9 min on 16 vCPUs (AMD EPYC).", "pydefect, finite-size charge corrections, 22 runs: 2 to 4 s each on 4 vCPUs (AMD EPYC), summing to 60 s.", "Its runs, timed or not, include those on the perfect crystal, and the semilocal search for the defect's structures."]}}